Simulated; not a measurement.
{"formula": "Zr6ZnAs2", "space_group": "P-62m", "property": "electric field gradients and quadrupole couplings", "method": {"name": "r²SCAN", "program": "dft", "known_error": "In our tests on 74 crystals, 83 quadrupole couplings of various elements lay typically 10% from the measured ones, and within 25% four times in five, though small ones can be far off."}, "notes": ["The gradients are for atoms at rest. Vzz is the tensor's principal value of largest size. A coupling is the size of eQVzz/h, for the isotope's tabulated quadrupole moment Q (Stone, IAEA, INDC(NDS)-0833, 2021). A site's number counts its element's sites in the structure's order."], "caution": "Some of these results are doubtful; see the notes after them.", "values": {"sites": {"Zr1": {"Vzz_1e21_V_per_m2": -7.61, "asymmetry": 0.19, "isotope": "91Zr", "quadrupole_coupling_size_MHz": 32.4, "highest_NQR_line_MHz": 9.64}, "Zr2": {"Vzz_1e21_V_per_m2": 3.48, "asymmetry": 0.17, "isotope": "91Zr", "quadrupole_coupling_size_MHz": 14.8, "highest_NQR_line_MHz": 4.41}, "Zn": {"Vzz_1e21_V_per_m2": -3.53, "asymmetry": 0.0, "isotope": "67Zn", "quadrupole_coupling_size_MHz": 10.4, "highest_NQR_line_MHz": 3.13}, "As": {"Vzz_1e21_V_per_m2": 1.91, "asymmetry": 0.0, "Vzz_axis": "along c", "isotope": "75As", "quadrupole_coupling_size_MHz": 14.3, "highest_NQR_line_MHz": 7.17}}}, "structure": {"cell": {"a": 7.432, "c": 3.778}, "sites": [["Zr", "3f", 0.4129, 0, 0], ["Zr", "3g", 0.7476, 0, 0.5], ["Zn", "1a", 0, 0, 0], ["As", "2d", "1/3", "2/3", 0.5]], "relaxed_in": "r²SCAN", "starting_structure": "a calculated one from the Alexandria database"}, "ground_state": {"method": "r²SCAN", "program": "dft", "energy_above_hull_meV_per_atom": 21, "magnetic_order": "none"}, "notes_on_the_results": {"notes": ["By Löwdin's projections, As's p orbital along the axis of Vzz holds 1.29 electrons, and the two across it 1.31 each on average. These counts move charge from anions to cations, so they compare only between sites with like neighbours, and to about 0.03 electron. In our tests an imbalance of under 0.2 electron followed the gradient poorly.", "At Zr1, Zr2 and Zn, a coarser mesh of k-points may change the gradient by up to a quarter, or by 0.04 × 10²¹ V/m² where it is small."]}, "run_times": {"this_property": ["r²SCAN single point with electric field gradients (9 atoms, 2,662 k-points): 19 s on 16 vCPUs (AMD EPYC).", "r²SCAN single point with electric field gradients (9 atoms, 1,377 k-points): 40 s on 4 vCPUs (AMD EPYC).", "r²SCAN single point (9 atoms, 637 k-points): 34 s on 4 vCPUs (AMD EPYC).", "Together these used 10 vCPU-minutes."]}}